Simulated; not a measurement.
{"series": "Rh(CH2CHCH2)(CO)* → Rh(CH2CHCH2)* + CO*, on the clean faces of conductors", "what_changes": "the face", "about": "These values are gathered from the members' own records, and the series may have further members that aren't given here. A pair of members is compared in the methods that have both. The methods disagree on it if two put it in opposite orders, each by more than any stated margin, and it's otherwise too close to tell if one is within that margin. Signs are counted likewise. A percentage is null where the mean size is within the margin. Agreement between methods doesn't show that they're right.", "quantities": [{"quantity": "the reaction's energy, in eV", "methods_and_checks": ["Plane-wave PAW DFT. rev-vdW-DF2 made the structures and vibrations, from starts that learned potentials proposed, and r²SCAN+rVV10, optB88-vdW and RPBE are single points on those structures. optB88-vdW is close kin to rev-vdW-DF2, so their agreement shows little, and RPBE has no dispersion, so it binds large fragments too weakly. A star marks what is adsorbed. Each fragment is alone in its cell on a clean face, where a film that grows is crowded and rough. Energies are electronic, with no zero-point energy unless they say so. Against 9 binding energies of H, O and small molecules on Ru, Rh and Ir, derived from measurements, the mean absolute error was 0.33 eV (29% of the mean size) in rev-vdW-DF2, 0.49 (43%) in r²SCAN+rVV10, 0.33 (29%) in optB88-vdW and 0.29 (25%) in RPBE. In rev-vdW-DF2, all of them were too strong. RPBE's error is mostly that of NH₃ and two alkanes, which it binds too weakly or not at all. In rev-vdW-DF2, 7 differences between them of over 0.2 eV (0.61 on average) were 25% off, and 100% had the right sign. So rev-vdW-DF2 missed our pass mark (0.2 eV and 25%, with differences under 50% off and 85% right in sign). Trends between faces are barely tested. No measured case had a halogen, a precursor or a large ligand, or was on Mo or a compound. In all 26 whole reactions that were checked against tabulated enthalpies (of metal halides, carbonyls and RuO₄), all four methods put the way from the gaseous precursor to the film too far uphill, by a mean 1.6 to 1.9 eV a molecule (47% to 57% of the mean size). Their spread doesn't show this error, and how it's shared among the steps is unknown."], "members": [{"member": "MnP-type RhSi(011)", "rev-vdW-DF2": 0.4, "r²SCAN+rVV10": 0.49, "optB88-vdW": 0.44, "RPBE": 0.36}, {"member": "Rh(100)", "rev-vdW-DF2": -0.01, "r²SCAN+rVV10": 0.02, "optB88-vdW": -0.07, "RPBE": -0.15}, {"member": "Rh(111)", "rev-vdW-DF2": 0.08, "r²SCAN+rVV10": 0.12, "optB88-vdW": 0.13, "RPBE": 0.06}, {"member": "Rh(211)", "rev-vdW-DF2": -0.05, "r²SCAN+rVV10": -0.01, "optB88-vdW": -0.04, "RPBE": -0.11}, {"member": "RhAl(110)", "rev-vdW-DF2": 0.36, "r²SCAN+rVV10": 0.35, "optB88-vdW": 0.35, "RPBE": 0.2}], "agreement": {"margin": 0.05, "all methods but RPBE": {"on_each_member's_sign": {"agree": 3, "disagree": 0, "too_close_to_tell": 2}, "on_each_pair's_order": {"agree": 8, "disagree": 0, "too_close_to_tell": 2}}, "all methods": {"on_each_member's_sign": {"agree": 3, "disagree": 0, "too_close_to_tell": 2}, "on_each_pair's_order": {"agree": 8, "disagree": 0, "too_close_to_tell": 2}}, "r²SCAN+rVV10 against rev-vdW-DF2": {"on_each_member's_sign": {"agree": 3, "disagree": 0, "too_close_to_tell": 2}, "on_each_pair's_order": {"agree": 8, "disagree": 0, "too_close_to_tell": 2}, "mean_difference": 0.038, "mean_absolute_difference_as_percent_of_the_mean_size": 23.3, "mean_absolute_difference_in_changes_between_members_as_percent_of_their_mean_size": 16.5}, "optB88-vdW against rev-vdW-DF2": {"on_each_member's_sign": {"agree": 3, "disagree": 0, "too_close_to_tell": 2}, "on_each_pair's_order": {"agree": 8, "disagree": 0, "too_close_to_tell": 2}, "mean_difference": 0.006, "mean_absolute_difference_as_percent_of_the_mean_size": 18.9, "mean_absolute_difference_in_changes_between_members_as_percent_of_their_mean_size": 21.3}, "RPBE against rev-vdW-DF2": {"on_each_member's_sign": {"agree": 3, "disagree": 0, "too_close_to_tell": 2}, "on_each_pair's_order": {"agree": 8, "disagree": 0, "too_close_to_tell": 2}, "mean_difference": -0.084, "mean_absolute_difference_as_percent_of_the_mean_size": 46.7, "mean_absolute_difference_in_changes_between_members_as_percent_of_their_mean_size": 29.9}}}, {"quantity": "the barrier, as the rise from the reactants to the highest of them, the top and the products, in eV", "methods_and_checks": ["Plane-wave PAW DFT. rev-vdW-DF2 made the structures and vibrations, from starts that learned potentials proposed, and r²SCAN+rVV10, optB88-vdW and RPBE are single points on those structures. optB88-vdW is close kin to rev-vdW-DF2, so their agreement shows little, and RPBE has no dispersion, so it binds large fragments too weakly. A star marks what is adsorbed. Each fragment is alone in its cell on a clean face, where a film that grows is crowded and rough. Energies are electronic, with no zero-point energy unless they say so. Against 15 barriers of small molecules on Ru, Rh, Ir and NiAl, derived from measurements (three are those of functionals that match molecular beams, one of them RPBE), the mean absolute error was 0.41 eV (46% of the mean size) in rev-vdW-DF2, 0.50 (55%) in r²SCAN+rVV10, 0.35 (39%) in optB88-vdW and 0.16 (18%) in RPBE. On average rev-vdW-DF2 put the 7 from the gas 0.56 eV (77%) too low, the 5 splittings on the surface 0.29 eV (31%) too low and the 3 recombinations 0.28 eV (22%) too high. In rev-vdW-DF2, 29 differences between them of over 0.2 eV (0.87 on average) were 58% off, and 86% had the right sign. So rev-vdW-DF2 missed our pass mark (0.2 eV and 25%, with differences under 50% off and 85% right in sign). RPBE met it. Trends between faces are barely tested. No measured case had a halogen, a precursor or a large ligand, or was on Mo or a silicide. In all 26 whole reactions that were checked against tabulated enthalpies (of metal halides, carbonyls and RuO₄), all four methods put the way from the gaseous precursor to the film too far uphill, by a mean 1.6 to 1.9 eV a molecule (47% to 57% of the mean size). Their spread doesn't show this error, and how it's shared among the steps is unknown."], "members": [{"member": "MnP-type RhSi(011)", "note": "On the lowest proposed path DFT couldn't converge this step's saddle, so the barrier is only an estimate, which may be too high or too low.", "r²SCAN+rVV10": 1.59, "RPBE": 1.43}, {"member": "Rh(100)", "rev-vdW-DF2": 0.23, "r²SCAN+rVV10": 0.17, "optB88-vdW": 0.23, "RPBE": 0.26}, {"member": "Rh(111)", "rev-vdW-DF2": 0.19, "r²SCAN+rVV10": 0.2, "optB88-vdW": 0.2, "RPBE": 0.21}, {"member": "Rh(211)", "note": "The saddle's mode hardly changes the reacting Rh–C distance, so it's mainly another motion, such as a turn, a slide or an approach to the slab.", "rev-vdW-DF2": 0.39, "r²SCAN+rVV10": 0.4, "optB88-vdW": 0.41, "RPBE": 0.48}, {"member": "RhAl(110)", "rev-vdW-DF2": 0.7, "r²SCAN+rVV10": 0.63, "optB88-vdW": 0.75, "RPBE": 0.92}]}]}